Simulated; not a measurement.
{"formula": "SrMgGa3", "space_group": "Cmcm", "property": "orbital make-up of the electronic states", "method": {"name": "r²SCAN, with Löwdin's projections of the states", "program": "our DFT code", "known_error": "In our tests on 61 crystals, our DFT code and VASP agreed within 0.05 eV on a centre and 1 point on a share nine times in ten, but another choice of orbitals often changes a share by 10 to 60% of itself, and typically moves a centre by 0.1 eV, or by 0.3 for an early metal's d and 0.7 for a metal's p."}, "notes": ["Our DFT code projects the states on free atoms' orbitals, made orthogonal by Löwdin's method, and our own script averages over energy, so counts and shares are approximate.", "A shell's centre is the mean energy of the middle 80% of its filled states, over all its element's atoms, and its marks are the means around their 10% and 90% points. Its count includes its share of the bonds, so a formally empty shell has one too.", "Energies are from the Fermi level, and states are counted down to −17 eV. A shell may have gaps between its marks, so its centre is a mean and needn't be a level. Weight in a distant band can pull a mark far out, and the centre too.", "Densities of states are of both spins, and are converged to about 5%, except beside narrow peaks and in dips. Those at the Fermi level are averaged over about 0.1 eV, so beside a steep edge they take in its tail.", "The rest of the states lies in shells that aren't named, such as most elements' outer s, or in no orbital, as between the atoms. Most metals' empty p shells aren't projected on, so their neighbours' counts and shares take in part of that weight.", "The empty d shell of Sr is projected on for the shares, and not for the counts.", "The d shell of Sr is wide enough to take in part of the neighbours' states, so its weight at the Fermi level can be too high."], "structure": {"cell": {"a": 4.496, "b": 24.446, "c": 4.256}, "sites": [["Sr", "4c", 0, 0.0781, 0.25], ["Mg", "4c", 0, 0.7947, 0.25], ["Ga", "4c", 0, 0.3708, 0.25], ["Ga", "4c", 0, 0.4744, 0.25], ["Ga", "4c", 0, 0.6833, 0.25]], "relaxed_in": "r²SCAN", "starting_structure": "a calculated one from the Alexandria database"}, "values": {"filled_shells": {"Ga 4s": {"electrons_per_atom": 1.2, "centre_eV": -6.41, "lower_mark_eV": -8.7, "upper_mark_eV": -2.6}, "Ga 4p": {"electrons_per_atom": 2.7, "centre_eV": -2.24, "lower_mark_eV": -6.4, "upper_mark_eV": -0.4}}, "states_at_the_fermi_level_per_eV_per_atom": 0.35, "mean_states_per_eV_per_atom_in_ranges_from_the_fermi_level": {"−1.5 to 0 eV": 0.54, "−0.3 to 0 eV": 0.42, "0 to 0.3 eV": 0.33, "0 to 1.5 eV": 0.29}, "shares_at_the_fermi_level_percent": {"Ga 4p": 69, "Sr 4d": 21, "Ga 4s": 3, "the rest": 6}, "states_at_the_fermi_level_per_eV_per_atom_of_its_element": {"Sr 4d": 0.37, "Ga 4s": 0.018, "Ga 4p": 0.4}}, "ground_state": {"method": "r²SCAN", "program": "our DFT code", "energy_above_hull_meV_per_atom": 56, "magnetic_order": "none"}, "notes_on_the_results": {"notes": ["Within 1.5 eV of the Fermi level the density of states, per eV and atom and averaged over about 0.1 eV, is highest (0.64) at −0.80 eV. It stays above half of that from −2.53 to +0.33 eV, which reaches beyond those 1.5 eV. Within 1.5 eV of the Fermi level it is lowest (0.25) at +0.80 eV.", "The remaining notes are on the crystal's structure and ground state.", "The crystal lies 56 meV per atom above another structure of this formula, one built by analogy with a form of SrMgIn₃, in space group I-4m2."]}, "run_times": {"this_property": ["Our DFT code, r²SCAN single point with density of states, 2 runs (10 atoms, 8×8×8 k-mesh, 3,600-point k-mesh for the density of states): 70 to 87 s each on 16 vCPUs (Intel Xeon).", "Of these, the runs added for the analysis of the shells (methods run: r²SCAN) used 19 vCPU-minutes.", "Of these, the runs added for the analysis of the Fermi level (methods run: r²SCAN) used 23 vCPU-minutes.", "A calculation may also rest on runs that weren't added for it."]}}